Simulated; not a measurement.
{"formula": "LaAgSn", "space_group": "Pnma", "property": "band gap", "method": {"name": "HSE06, without phonons or spin–orbit coupling, but for the values that name the coupling", "program": "dft", "known_error": "In our tests HSE06 closed several narrow gaps, of up to 0.3 eV, and an optical one of 0.75 eV. A zero can also be false where the real crystal has a lower symmetry."}, "caution": "The crystal's structure or ground state is in some doubt; see the notes after the results.", "values": {"band_gap_eV": 0.0, "band_gap_with_spin_orbit_eV": 0.0}, "structure": {"cell": {"a": 7.946, "b": 4.827, "c": 8.308}, "sites": [["La", "4c", 0.0005, 0.25, 0.2177], ["Ag", "4c", 0.3088, 0.25, 0.9203], ["Sn", "4c", 0.2205, 0.25, 0.5911]], "relaxed_in": "r²SCAN", "starting_structure": "a calculated one from the Open Quantum Materials Database"}, "ground_state": {"method": "r²SCAN", "program": "dft", "energy_above_hull_meV_per_atom": 16, "band_gap_eV": 0.0, "band_gap_with_spin_orbit_eV": 0.0, "magnetic_order": "none"}, "notes_on_the_results": {"notes": ["When HSE06 is made self-consistent with spin–orbit coupling, any gap is still under 0.05 eV.", "The remaining notes are on the crystal's structure and ground state.", "The crystal lies 16 meV per atom above another structure of this formula, one built by analogy with a form of PrAgSn, in space group P6_3mc."]}, "run_times": {"this_property": ["HSE06 single point with band energies (12 atoms, 54 k-points, bands at 8 k-points): 66 s on 16 vCPUs (Intel Xeon).", "HSE06+SOC single point with band energies (12 atoms, 54 k-points, bands at 2 k-points): 16 min on 16 vCPUs (Intel Xeon).", "Together these used 4.5 vCPU-hours."]}}